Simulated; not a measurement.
{"formula": "Ba3SeS2", "space_group": "C2/c", "property": "band gap under pressure", "method": {"name": "r²SCAN+rVV10, from cells of slightly less and more volume with the shape and atoms relaxed, at 0 K", "program": "dft", "known_error": "In our tests of r²SCAN on nine mostly stiff crystals without moments, the gap's dE/d ln V was on average 1.0 eV from the measured one and its dE/dP 7 meV per GPa, though a soft crystal's error per GPa can be many times that."}, "notes": ["The remaining notes are on the crystal's structure and ground state.", "The gap in r²SCAN+rVV10 is typically 20 to 30% too narrow, by our tests."], "structure": {"cell": {"a": 7.919, "b": 13.716, "c": 7.914, "beta": 109.45}, "sites": [["Ba", "4c", 0.25, 0.25, 0], ["Ba", "8f", 0.2422, 0.0861, 0.501], ["Se", "4e", 0, 0.582, 0.25], ["S", "4e", 0, 0.251, 0.25], ["S", "4e", 0, 0.9165, 0.25]], "relaxed_in": "r²SCAN+rVV10", "starting_structure": "a calculated one from the Alexandria database"}, "values": {"gap_slope_with_pressure_meV_per_GPa": -36.1, "gap_slope_with_log_volume_eV": 1.6, "least_direct_gap_slope_with_log_volume_eV": 2.06, "hydrostatic_bulk_modulus_GPa": 44.4}, "ground_state": {"method": "r²SCAN+rVV10", "program": "dft", "energy_above_hull_meV_per_atom": 6, "band_gap_eV": 2.39, "magnetic_order": "none"}, "notes_on_the_results": {"notes": ["With 2% less and more volume (steps of 0.02 in ln V), and the shape and atoms relaxed, the pressure changes by +0.93 and −0.85 GPa, which is a bulk modulus of 44.4 GPa. Each 1% of volume changes a by 0.33%, b by 0.34% and c by 0.33%, and the angles too.", "The r²SCAN+rVV10 gap changes by −33 meV when squeezed and by +31 meV when stretched, so dE/d ln V is 1.60 eV and dE/dP is −36.1 meV per GPa.", "The least direct gap changes by −43 meV when squeezed and by +39 meV when stretched, so its dE/d ln V is 2.06 eV and its dE/dP is −46.4 meV per GPa."]}, "run_times": {"this_property": ["r²SCAN+rVV10 relaxation in a fixed cell, 7 runs (12 atoms, 96 k-points): from 10 s (1 step) to 17 s (3 steps) on 16 vCPUs (AMD EPYC), summing to 96 s.", "r²SCAN+rVV10 single point with band energies, 3 runs (12 atoms, 3×3×3 k-mesh, bands at 48 k-points): 9 to 11 s each on 16 vCPUs (AMD EPYC), summing to 30 s.", "Together these used 34 vCPU-minutes."]}}